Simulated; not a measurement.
{"formula": "Ag4ZrS4", "space_group": "I-42m", "property": "relaxed structure and formation energy", "method": {"name": "r²SCAN", "program": "dft", "known_error": "On compounds other than oxides and halides in our tests, it missed measured formation enthalpies by 0.06 eV per atom and volumes by 1.6% on average. Its competing phases and elements may have used any of our builds. Put on one zero, their energies agreed within 0.13 meV per atom in nine of ten, but about one magnetic run in fifty ended in another state."}, "notes": ["The hull is built from a list of measured and predicted phases of these elements, in the same method. Most of those were relaxed by a learned potential and then loosely by DFT, which in a few left the potential's cell as it was.", "In our tests the cohesive energies of 22 transition metals missed by 0.4 eV per atom on average, and a compound carries its elements' errors in proportion.", "A label such as Ag1 counts that element's sites, in the structure's order.", "The formation energy is relative to fcc Ag, ω-Zr (lower in r²SCAN than its usual form) and orthorhombic S₈.", "Our list of phases has no other structure of this formula, so none was compared.", "r²SCAN puts Cu's and Ag's filled d levels too high, so such a compound's gap is typically 0.6 to 1.1 eV too narrow, and can close."], "caution": "Some of these results are doubtful; see the notes after them.", "structure": {"cell": {"a": 6.127, "c": 11.105}, "sites": [["Ag", "4c", 0, 0.5, 0], ["Ag", "4e", 0, 0, 0.2829], ["Zr", "2a", 0, 0, 0], ["S", "8i", 0.2294, 0.2294, 0.1262]], "relaxed_in": "r²SCAN", "before_relaxation": {"source": "a calculated one from the Alexandria database", "space_group": "I-42m", "cell": {"a": 6.128, "c": 11.389}, "sites": [["Ag", "4c", 0, 0.5, 0], ["Ag", "4e", 0, 0, 0.2737], ["Zr", "2a", 0, 0, 0], ["S", "8i", 0.2313, 0.2313, 0.1244]]}}, "values": {"formation_energy_eV_per_atom": -0.63, "energy_above_hull_meV_per_atom": 51, "cohesive_energy_eV_per_atom": 3.85, "band_gap_eV": 1.6, "gap_is_direct": false, "least_direct_gap_eV": 2.14, "density_g_per_cm3": 5.18, "volume_Å3_per_atom": 23.16, "magnetic_order": "none", "dimensions_of_bonding": 3, "is_polar": false, "nearest_neighbours_Å": {"Zr–S": 2.43, "Ag–S": 2.55}, "neighbours": {"Ag1": "4 S at 2.59 Å and 2 Zr at 3.06 Å [AgS₄ tetrahedron, angles 100 to 114°]", "Ag2": "4 S (2 at 2.55 and 2 at 2.64 Å) and 1 Zr at 3.14 Å [AgS₄, with angles of 98, 105 and 133°]", "Zr": "4 S at 2.43 Å and 6 Ag (4 at 3.06 and 2 at 3.14 Å) [ZrS₄ tetrahedron]", "S": "1 Zr at 2.43 Å and 4 Ag (1 at 2.55, 2 at 2.59 and 1 at 2.64 Å)"}, "shortest_distances_of_other_pairs_Å": {"Ag–Ag": 3.9}, "lowest_mixture_of_other_formulas": [{"formula": "Ag2S", "space_group": "Cmcm", "share_of_atoms": 0.667, "formation_energy_eV_per_atom": -0.125, "structure_is_from": "the Materials Project"}, {"formula": "ZrS2", "space_group": "P-3m1", "share_of_atoms": 0.333, "formation_energy_eV_per_atom": -1.793, "structure_is_from": "the Materials Project"}], "energy_above_that_mixture_meV_per_atom": 51}, "notes_on_the_results": {"notes": ["A learned potential took the relaxation's first steps, and DFT finished it. Its relaxation looked for no distortion of lower symmetry, except any that an order of spins or orbitals brings. A separate calculation of its harmonic phonons, in the same method, gave an imaginary mode. That may mean that the crystal would distort at 0 K. These values are for the structure as given.", "Through its 4 S, Ag1 shares edges with 2 Zr, and corners with 12 Ag (Ag–S–Ag 99 to 114°). Through its 4 S, Ag2 shares an edge with 1 Zr, and corners with 12 Ag (Ag–S–Ag 99 to 115°) and 2 Zr. Through its 4 S, Zr shares edges with 6 Ag, and corners with 4 Ag.", "The relaxed crystal is itself among the listed phases, one from Alexandria.", "No moments survive from a start with parallel spins.", "The band gap is indirect, from the zone-boundary point k = (0.5, 0.5, 0) to Γ. The least direct gap lies at Γ. Here k is in the reciprocal axes of the conventional cell."]}, "run_times": {"relaxation_and_ground_state": ["The learned potential PET-MAD, first guess at the structure, which DFT may not use (9 atoms): 9 s on 4 vCPUs (AMD EPYC).", "r²SCAN single point, 2 runs (9 atoms): 12 s (75 k-points, spin-polarised) and 13 s (200 k-points) on 4 vCPUs (AMD EPYC).", "r²SCAN relaxation (9 atoms, 75 k-points, 5 steps): 13 s on 4 vCPUs (AMD EPYC).", "r²SCAN single point with band energies, 2 runs (9 atoms, 75 k-points): 10 s (bands at 14 k-points) and 16 s (bands at 50 k-points) on 4 vCPUs (AMD EPYC).", "Together these used 4.9 vCPU-minutes."]}}